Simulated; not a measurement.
{"material": "P6₃/mmc Ru(0001) on Pm-3m NdHg(111)", "family": "joints between two conductors", "design": {"substrate": "NdHg", "film": "Ru", "fit": 1}, "method": "One abrupt interface between two stoichiometric slabs in vacuum, at 0 K, with the film strained to the substrate. Indices are on the axes of each space group's standard setting. Each crystal was relaxed beforehand in r²SCAN+rVV10 in VASP. The learned potential PET-MAD ranked its faces and endings, and with D3 chose the arrangement, and but for magnetic metals and some other magnets set the film's thinning and inner displacements and each slab's far face, which DFT holds as they are. r²SCAN+rVV10 in our DFT code (PAW, 480 eV, dipole correction) relaxed up to 6 Å on each side of the interface, and the same atoms of each slab alone, for up to three pairs of endings. The values are those of the pair with the highest work of separation less the cost of its two cuts, which is the potential's less what the bare slabs gain in DFT.", "check_against_measurements": {"summary": "The works were compared with published values for 30 pairs. The 6 pairs of solid elements, whose values rest on estimated surface energies, were 0.27 J/m² off (root mean square), but the 24 of a metal on a carbide, nitride or boride, mostly measured as liquid drops and then raised by 28% (the median by which the solid metals' calculated surface energies exceed their liquids' measured surface tensions), were 1.3 J/m² too high on average, and their differences hardly beat predicting none (1.15 against 1.26 J/m²). The work functions of 41 faces, nearly all of elements, were 0.31 eV off, and 0.11 eV too low on average. Works between other compounds, and the distance, are unchecked. About a fifth of the library was added after this comparison: most of its magnets, ordered alloys and semimetals, every crystal of over 24 atoms, and those with Pr, Nd or a noble gas.", "properties": {"work of separation": {"bar": "missed, with an error in a change of 1.18 J/m², against a bar of 0.45 and 1.44 for predicting no change", "least_change_taken_as_resolved": "1.45 J/m²"}, "contact potential": {"bar": "missed, with an error in a change of 0.41 eV, against a bar of 0.30 and 0.82 for predicting no change", "least_change_taken_as_resolved": "0.45 eV"}}}, "warnings": ["The 4f electrons of Nd are held in the core, as for a trivalent atom, by pslibrary's PAW files with an added f projector that was set by agreement with VASP.", "Nothing tests how far the two crystals would react in time, or whether this interface could be grown. Other faces, endings or oxygen contents can give very different values."], "caution": "Some of these results are doubtful; see the notes after them.", "substrate": {"formula": "NdHg", "space_group": "Pm-3m", "lattice_lengths_A": [3.8, 3.8, 3.8], "face": "(111)", "cells_in_the_ending": 1, "outer_planes_before_relaxing": "Nd, Hg at 1.1 Å, Nd at 2.2 Å", "on_the_relaxed_bare_face": "each element's outermost atom lies at a depth of 0.0 Å for Nd and 0.7 Å for Hg", "bare_work_function_eV": 2.66}, "film": {"formula": "Ru", "space_group": "P6_3/mmc", "lattice_lengths_A": [2.699, 2.699, 4.267], "face": "(0001)", "cells_in_the_ending": 1, "outer_planes_before_relaxing": "Ru, Ru at 2.1 Å", "note": "The lattice lengths are the unstrained crystal's, and the bare levels the strained film's.", "bare_work_function_eV": 5.15}, "fit": "4 cells of Ru(0001) on 1 of NdHg(111), with [1-210] along [10-1], in 25.0 Å² and 36 atoms; the film is strained by −0.4% and −0.4% in the plane and +0.4% along its normal", "values": {"work_of_separation_J_per_m2": 3.05, "shortest_distance_across_A": 2.51, "contact_potential_eV": 2.5}, "standard_errors": {}, "definitions": {"work_of_separation_J_per_m2": "The energy to part the interface into two relaxed slabs, with the film still strained.", "shortest_distance_across_A": "The shortest distance between an atom of the substrate and one of the film.", "contact_potential_eV": "The film's work function less the substrate's, on the bare faces that join."}, "search": ["the learned potential PET-MAD, with D3's dispersion, relaxed 32 placings of 2 pairs of endings, and has a work of separation of 3.10 J/m² for this one", "NdHg ends, before relaxing and in one cell of its face, in Nd, Hg at 1.1 Å, Nd at 2.2 Å", "Ru ends, before relaxing and in one cell of its face, in Ru, Ru at 2.1 Å", "the potential has no spin, and was given La in place of Nd"], "other_endings": ["in the same DFT with NdHg ending in Hg, Nd at 1.1 Å, Hg at 2.2 Å, which ranks 0.15 J/m² behind: contact potential +1.44 eV and work of separation 2.93 J/m², with a bare work function of 3.72 eV for NdHg and Ru–Nd nearest across (its joined cell's furthest atom, of Nd, moved 0.42 Å)"], "bonding": "shortest distance across 2.51 Å (Ru–Nd, the film's atom first); contacts within 1.17 times their covalent radii and 0.7 Å of both atoms' shortest: Ru–Nd 16.0 per nm² at 2.51–3.58 Å, Ru–Hg 12.0 per nm² at 2.88–2.89 Å", "structure": {"cell_A": [[5.374, 0.0, 0.0], [-2.687, 4.654, 0.0], [0.0, 0.0, 38.4]], "symbols": "Hg Nd Hg Nd Hg Nd Hg Nd Hg Nd Hg Nd Ru Ru Ru Ru Ru Ru Ru Ru Ru Ru Ru Ru Ru Ru Ru Ru Ru Ru Ru Ru Ru Ru Ru Ru", "substrate_atoms": 12, "positions_from_the_learned_potential_A": [[-0.01, 3.09, 6.96], [2.68, 1.54, 7.85], [2.68, 4.65, 8.94], [-0.01, 3.1, 10.18], [2.68, 1.55, 11.24], [-0.0, 0.0, 12.46], [0.0, 3.1, 13.56], [2.7, 1.54, 15.0], [-2.68, 4.65, 15.57], [0.01, 3.09, 17.51], [2.7, 1.53, 18.36], [-2.67, 4.64, 18.61], [0.01, 1.53, 31.44], [2.69, 4.64, 29.38], [0.0, 1.53, 27.23], [2.69, 4.64, 25.1], [0.0, 1.58, 22.99], [2.69, 4.63, 21.07], [1.35, 3.86, 31.44], [1.35, 2.31, 29.38], [1.35, 3.86, 27.23], [1.36, 2.3, 25.11], [1.3, 3.84, 22.99], [1.32, 2.32, 20.78], [2.69, 1.53, 31.44], [0.0, 4.64, 29.38], [2.69, 1.53, 27.23], [0.0, 4.65, 25.11], [2.69, 1.53, 22.9], [0.01, 4.61, 20.77], [-1.34, 3.86, 31.44], [4.03, 2.31, 29.38], [-1.34, 3.86, 27.23], [4.02, 2.3, 25.11], [-1.3, 3.84, 22.99], [-1.32, 2.32, 20.78]], "relaxed_positions_A": [[-0.01, 3.09, 6.96], [2.68, 1.54, 7.85], [2.68, 4.65, 8.94], [-0.01, 3.1, 10.18], [2.68, 1.55, 11.24], [0.0, 0.0, 12.46], [0.0, 3.1, 13.56], [2.7, 1.54, 14.87], [-2.68, 4.65, 15.43], [0.02, 3.08, 17.37], [2.7, 1.54, 18.2], [-2.67, 4.64, 18.4], [-0.01, 1.54, 31.26], [2.68, 4.65, 29.21], [-0.01, 1.54, 27.05], [2.69, 4.64, 24.9], [-0.0, 1.59, 22.81], [2.69, 4.64, 20.91], [1.34, 3.87, 31.26], [1.34, 2.32, 29.21], [1.34, 3.87, 27.05], [1.36, 2.31, 24.92], [1.3, 3.84, 22.81], [1.31, 2.33, 20.62], [2.68, 1.54, 31.26], [-0.01, 4.65, 29.21], [2.68, 1.54, 27.05], [0.0, 4.66, 24.92], [2.69, 1.54, 22.74], [-0.0, 4.6, 20.61], [-1.35, 3.87, 31.26], [4.02, 2.32, 29.21], [-1.35, 3.87, 27.05], [4.02, 2.31, 24.92], [-1.3, 3.84, 22.81], [-1.31, 2.34, 20.61]], "largest_force_eV_per_A": 0.059}, "notes_on_the_results": {"warnings": ["In the joined cell, through much of the slab of NdHg, some distances between neighbours have changed by about 0.3 Å beyond any strain, so it may no longer have the structure that is named."]}, "run_times": ["structure search with the learned potential PET-MAD and D3 (36 atoms): 136 s on 16 vCPUs (AMD EPYC).", "r²SCAN+rVV10 relaxation of a slab in our DFT code, 5 runs (12 to 36 atoms): 25 to 146 s each on 16 vCPUs (AMD EPYC).", "r²SCAN+rVV10 single point of a slab in our DFT code, 5 runs (12 to 36 atoms): 18 to 118 s each on 16 vCPUs (AMD EPYC, Intel Xeon)."]}